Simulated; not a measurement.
{"formula": "CsBiSiS4", "space_group": "P2_1/c", "property": "effective masses", "method": {"name": "r²SCAN+rVV10 without spin–orbit coupling or phonons, as the bare bands' conductivity masses, averaged over each edge's carriers at 300 K", "program": "The DFT code and BoltzTraP2 26.3.1"}, "notes": ["A carrier's mass is the harmonic mean over directions.", "The distance to the next band is the least at one k-point, among the states within 0.1 eV of the edge.", "Spin–orbit coupling on its heavy atoms can change the masses markedly.", "Coordinates of k are in the reciprocal axes of the conventional cell.", "The remaining notes are on the crystal's structure and ground state.", "Without spin–orbit coupling, the gap in r²SCAN+rVV10 of a compound of Pb, Bi or Po can be far wider than the real one, as it is in PbTe and Bi₂Te₃.", "With spin–orbit coupling a gap in r²SCAN+rVV10 is usually too narrow, so it needn't be nearer the real one than the gap without."], "caution": "Some of these results are doubtful; see the notes after them.", "values": {"electron_mass_mₑ": 1.1, "electron_masses_by_direction_mₑ": {"along b": 0.6, "along c": 1.0, "normal to the bc plane": 5.7}, "electron_density_of_states_mass_mₑ": 1.5, "effective_density_of_conduction_states_at_300_K_per_cm3": 4.6e+19, "conduction_bottom_at": "zone-boundary point k = (0.5, 0, 0)", "distance_to_the_next_conduction_band_eV": 0.0, "hole_mass_mₑ": 4.3, "hole_masses_by_direction_mₑ": {"along b": 2.3, "at 7° from c": 6.1, "at 7° from the normal to the bc plane": 11}, "hole_density_of_states_mass_mₑ": 8.5, "effective_density_of_valence_states_at_300_K_per_cm3": 6.2e+20, "valence_top_at": "near k = (0.12, 0.17, −0.33)", "distance_to_the_next_valence_band_eV": 0.0}, "structure": {"cell": {"a": 9.348, "b": 6.856, "c": 12.892, "beta": 109.01}, "sites": [["Cs", "4e", 0.0676, 0.2492, 0.3917], ["Bi", "4e", 0.448, 0.6606, 0.6307], ["Si", "4e", 0.3244, 0.7492, 0.3482], ["S", "4e", 0.1888, 0.7436, 0.4506], ["S", "4e", 0.2844, 0.5172, 0.2341], ["S", "4e", 0.2929, 0.4887, 0.756], ["S", "4e", 0.4406, 0.2169, 0.0533]], "relaxed_in": "r²SCAN+rVV10", "starting_structure": "a measured one from the Crystallography Open Database"}, "ground_state": {"method": "r²SCAN+rVV10", "program": "dft", "energy_above_hull_meV_per_atom": 0, "magnetic_order": "none"}, "notes_on_the_results": {"notes": ["With spin–orbit coupling the conduction bottom is at Γ, so the electrons' masses may differ from these.", "A check of the slopes at some points suggests that the interpolation makes the holes about 8% too heavy."], "on_the_method": {"known_error": "We have no test on bands as narrow as its holes', whose masses depend strongly on the functional, and whose real carriers often hop as small polarons."}}, "run_times": {"this_property": ["r²SCAN+rVV10 single point with band energies, 6 runs (28 atoms, 12 k-points): from 15 s (bands at 26 k-points) to 71 s (bands at 320 k-points) on 16 vCPUs (AMD EPYC), summing to 4.9 min.", "r²SCAN+rVV10 single point with band energies (28 atoms, 12 k-points, bands at 1 k-point): 20 s on 4 vCPUs (AMD EPYC).", "BoltzTraP2, band interpolation and Boltzmann transport (28 atoms, 13 bands, 630 irreducible k-points): 13 s on 4 vCPUs (AMD EPYC).", "Together these used 81 vCPU-minutes."]}}